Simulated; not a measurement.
{"formula": "SnV3O8", "space_group": "Cm", "property": "piezoelectric response", "method": {"name": "r²SCAN+U (U = 1 eV on V), from the Berry phases and stresses of strained cells, the Born charges and the vibrations at Γ, at 0 K, with those charges from Berry phases, and with the electronic permittivity in HSE06, in its magnetic order", "program": "dft", "known_error": "In our tests of r²SCAN on three crystals like wurtzite, d₃₃ was 2 to 20% from the measured one, and a soft crystal's coefficients, or those whose electrons' and atoms' parts largely cancel, can be much further off; none of those tests was on a magnet."}, "notes": ["Perturbation theory here doesn't take r²SCAN with spin, so the electronic permittivity, on which k² and g rest in part, is HSE06's. In our tests HSE06's electronic permittivity was 5% below the measured one in MnO, and 7 to 25% below PBEsol+U's in four oxides.", "The coefficients are the independent ones of one domain, in Voigt's notation, with x along a and y in the plane of a and b. e is for a held strain, and d for a free crystal. Both change sign in the inverted crystal.", "The values leave out spin–orbit coupling.", "The remaining notes are on the crystal's structure and ground state.", "Another structure of this formula, one from Alexandria in space group P2, lies 34 meV per atom below the crystal.", "r²SCAN+U can choose the wrong magnetic order, or give one to a crystal that really has none.", "A U can give moments to a compound with one d electron that really has none, as it does the metal SrVO₃, and VO₂, whose ions really pair."], "values": {"largest_longitudinal_e_C_per_m2": 1.22, "largest_longitudinal_d_pC_per_N": 14.6, "largest_shear_d_pC_per_N": 38.2, "size_of_hydrostatic_d_pC_per_N": 4.2, "largest_longitudinal_g_mV_m_per_N": 50.8, "largest_thickness_coupling_k2_percent": 2.7, "largest_shear_thickness_coupling_k2_percent": 9.5, "largest_clamped_film_e31f_C_per_m2": 1.91, "largest_harvesting_figure_GPa": 10.3, "e_C_per_m2": {"e11": 0.58, "e12": 0.1, "e13": -0.11, "e15": -0.16, "e24": 0.34, "e26": 1.33, "e31": -0.48, "e32": -0.73, "e33": -0.8, "e35": 0.01}, "d_pC_per_N": {"d11": 2.5, "d12": -0.2, "d13": -1.1, "d15": -3.7, "d24": 14.0, "d26": 35.6, "d31": -0.4, "d32": -1.6, "d33": -2.0, "d35": 0.5}, "elastic_constants_GPa": {"C11": 278, "C12": 103, "C13": 101, "C22": 304, "C23": 97.8, "C33": 296, "C44": 45.7, "C55": 41.7, "C66": 40.8, "C15": 0.7, "C25": -0.7, "C35": 6.2, "C46": -8.5}}, "structure": {"cell": {"a": 12.307, "b": 3.791, "c": 6.545, "beta": 106.84}, "sites": [["Sn", "2a", 0, 0, 0], ["V", "2a", 0.0944, 0, 0.5821], ["V", "2a", 0.2945, 0, 0.9744], ["V", "2a", 0.3952, 0, 0.563], ["O", "2a", 0.0702, 0, 0.3142], ["O", "2a", 0.1415, 0, 0.9175], ["O", "2a", 0.2566, 0, 0.6703], ["O", "2a", 0.337, 0, 0.3041], ["O", "2a", 0.4577, 0, 0.9442], ["O", "2a", 0.5587, 0, 0.5998], ["O", "2a", 0.8306, 0, 0.0026], ["O", "2a", 0.938, 0, 0.6419]], "relaxed_in": "r²SCAN+U (U = 1 eV on V)", "starting_structure": "a calculated one from the Alexandria database"}, "ground_state": {"method": "r²SCAN+U", "program": "dft", "energy_above_hull_meV_per_atom": 75, "magnetic_order": "ferromagnetic"}, "notes_on_the_results": {"notes": ["For one entry of the Born tensor of the site V2, r²SCAN+U gives 2.21 e and HSE06 gives 4.27 e. So large a difference is rare in our runs, and either calculation's Born charges may be far off, as may any figure that rests on them.", "The longitudinal e is largest in size along (x, y, z) = (−0.66, 0.75, 0.11), at −1.22 C/m². Of that, −0.08 comes from the electrons with the atoms held, and −1.14 from the atoms' shifts, to which the vibration at 123 cm⁻¹ (67% V, 19% Sn and 14% O, by kinetic energy) gives −1.37.", "A plate's most nearly longitudinal thickness vibration has a coupling k² of up to 2.7%, with the plate's normal along (x, y, z) = (−0.79, 0.53, 0.31). Along it, the static permittivity with the cell held is 21.0, and the stiffness against stretching is 235 GPa. A shear thickness vibration's k² is up to 9.5%, with the normal along (x, y, z) = (−0.02, 0.98, 0.21). Its motion is along (x, y, z) = (0.87, −0.04, 0.49), with an e of 1.26 C/m² in size and a stiffness at zero field of 37.0 GPa. The static permittivity along that normal is 46.0.", "In a film that its substrate holds in the plane, the transverse coefficient e₃₁,f, which is the charge on its faces for a stretch in the plane, is up to 1.91 C/m² in size, with the film's normal along (x, y, z) = (0.41, 0.90, 0.13). With that normal, e₃₁,f is −1.91 C/m² for a stretch along (x, y, z) = (0.85, −0.43, 0.28), against −0.77 for one across that. Of the −1.91, +0.09 comes from the electrons with the atoms held, and −2.00 from the atoms' shifts, to which the vibration at 123 cm⁻¹ (67% V, 19% Sn and 14% O, by kinetic energy) gives −3.09. The harvesting figure e₃₁,f²/ε is up to 10.3 GPa, with the normal along (x, y, z) = (0.54, 0.82, 0.20), where e₃₁,f is 1.82 C/m² in size and the film's relative permittivity is 36.3.", "In size, the largest longitudinal d is 14.6 pC/N, along (x, y, z) = (0.57, 0.81, 0.15). The largest voltage coefficient g of a plate with electrodes on its faces, which is d over the free crystal's permittivity, both along its normal, is 50.8 mV m/N, along (x, y, z) = (0.81, 0.58, 0.06). The largest shear coefficient of any cut is 38.2 pC/N in size, with the field along b, and the shear in a plane that contains the field. The hydrostatic coefficient, which is the polarisation that an equal pressure on all sides gives, is 4.2 pC/N in size.", "For comparison, the crystal was relaxed again and calculated wholly in PBEsol, with a U of 2.4 eV on V. Its volume there is 0.1% smaller. Its gap on the k-mesh is then 0.47 eV. That gives a largest longitudinal e of 1.06 C/m² and d of 11.9 pC/N. That relaxation, and any run in PBEsol with phonons or Berry phases, count in this record's times, but not in its values."]}, "run_times": {"this_property": ["r²SCAN+U finite-difference Γ-point phonons with their ground state (12 atoms, 270 k-points, spin-polarised): 10 min on 16 vCPUs (AMD EPYC).", "r²SCAN+U single point with Berry-phase polarisation, 58 runs (12 atoms, spin-polarised): from 29 s (600 k-points) to 2.3 min (1,008 k-points) on 16 vCPUs (AMD EPYC), summing to 52 min.", "HSE06 single point (12 atoms, 72 k-points, spin-polarised): 5.4 min on 16 vCPUs (AMD EPYC).", "HSE06 DFPT permittivity and Born charges with their ground state (12 atoms, 72 k-points, spin-polarised): 45 min on 32 vCPUs (AMD EPYC).", "PBEsol+U single point, 6 runs (12 atoms, spin-polarised): from 8 s (36 k-points, light settings) to 39 s (288 k-points) on 4 vCPUs (AMD EPYC), summing to 2.0 min.", "PBEsol+U search for the lowest filling of the orbitals, 2 runs (12 atoms, 16 k-points, spin-polarised, light settings): 7 to 21 s each on 4 vCPUs (AMD EPYC).", "PBEsol+U relaxation (12 atoms, 135 k-points, spin-polarised, 7 steps): 17 s on 16 vCPUs (AMD EPYC).", "PBEsol+U single point with band energies, 3 runs (12 atoms, 270 k-points, spin-polarised): from 17 s (bands at 15 k-points) to 31 s (bands at 241 k-points) on 16 vCPUs (AMD EPYC), summing to 69 s.", "PBEsol+U DFPT Γ-point phonons, permittivity and Born charges with their ground state (12 atoms, 270 k-points, further k-points of its own for the field's response, spin-polarised): 3.2 min on 16 vCPUs (AMD EPYC).", "PBEsol+U single point with Berry-phase polarisation, 9 runs (12 atoms, 1,008 k-points, spin-polarised): 43 to 94 s each on 16 vCPUs, summing to 9.5 min.", "Together these used 46 vCPU-hours."]}}